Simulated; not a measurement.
{"property": "formation energy and charge levels of a defect in a 2D semiconductor or insulator", "host": "monolayer WS₂ (2H)", "formula": "WS2", "defect": "Ni on a site of W beside an adatom of H", "symbol": "Ni_W–H_ad", "series": ["Atoms on a site of W, beside an adatom of H, in monolayer WS₂, with what is put in changing", "Monolayers with Ni on the site of a cation beside H as an adatom, with the host changing"], "method": "Plane-wave PAW DFT in our DFT code, on a free-standing monolayer that repeats only in its plane, with no symmetry and no vibrations. r²SCAN+rVV10 made 114 rough relaxations in a cell of 48 sites at one k-point, from different sites, remade bonds, random moves and net spins, and from the lowest neutral shapes among 120 relaxations in the learned potential PET-MAD and in another. r²SCAN+rVV10 relaxed the lowest few at each charge in the main cell of 108 sites at Γ, and HSE06, which has no dispersion here, relaxed the lowest few of those, and each charge's shape at the next. r²SCAN+rVV10 also tried HSE06's lowest. rev-vdW-DF2 relaxed only r²SCAN+rVV10's lowest, or failing that HSE06's. Each of these three functionals has its own lattice, which is held. Forces were brought under 0.025 eV/Å. The charges from −2 to +2 were tried. The screened hybrid is a single point on HSE06's structure. It is r²SCAN with a share of exact exchange that follows the sheet's calculated screening, from 7% at short range to 100% at long range. Spin–orbit coupling is only in the values that name it, which are single points with any moment along the normal. Each listed charge's lowest state in the main cell was tested by our DFT code's search for lower electronic states. A charged cell is corrected to a lone defect by our own form of the dielectric-slab correction (after Komsa and others, Phys. Rev. X 4, 031044), with r²SCAN+rVV10's static polarisabilities and the far atoms' potentials.", "lab_check_and_known_error": "This kind missed its lab check for levels, sites and ionisation energies, and passed it for the type of doping. The levels were measured by tunnelling in Mo and W dichalcogenides on substrates, while these sheets are free, and are themselves uncertain by 0.1 to 0.35 eV. With spin–orbit shifts added, HSE06's one-electron levels missed 21 measured depths by 0.30 eV on average (14% of the gap, against a mark of 10%), mostly by being shallower, and ordered 87% of clearly different pairs rightly. Its charge transition levels missed 12 by 0.29 eV (15%), the screened hybrid's by 0.27 (14%), and both ordered only 55% rightly. HSE06 had the measured type of doping in 24 of 26 cases, and the site, shape or spin in 10 of 14, some of them measured on thicker crystals, and two hosts' ionisation energies missed by 3% on average. Before doubtful measurements were set aside those were 25 of 29, 10 of 15 and, for three hosts, 6%. No formation energy was checked against a measurement. In r²SCAN+rVV10, and mostly in Mo and W dichalcogenides, a cell about twice as large moved formation energies and levels by 0.02 eV on average (under 1% of the mean energy or gap), though a shallow carrier's can move by 0.2. In that functional VASP repeated 49 formation energies to 0.02 eV on average (0.7% of their mean size), and 99 levels to under 0.01 eV (0.3% of the gap). In 59 cases from across this kind, a search with three times the starts found an HSE06 state that was over 0.1 eV lower (4% of a typical gap) at 10 of 195 charges, by up to 0.85 eV, though at none in a Mo or W dichalcogenide.", "definitions": "A defect counts as named while its guests stay near their sites and no other atom leaves its own by most of a bond. Other defects of the same atoms, such as swaps, weren't searched in full. Charge transition levels are thermodynamic, between the lowest shapes and spins found at each charge, and include the weakly screened energy of charging a sheet in vacuum. Of the band gaps, only the screened hybrid's and G₀W₀'s have that energy too, so a level just beyond another method's edge (a negative depth) can be inside a free sheet's gap. The screened hybrid's depths can be a few tenths of an eV too large, as its gap is mostly wider than G₀W₀'s and lacks spin–orbit coupling. A substrate or a dielectric would narrow the gap, and make donors and acceptors shallower. A carrier spreads over the cell if its mean weight on the outer half of the atoms is over 60% of that on all. A charge that is only such a carrier isn't counted, and a method that doesn't hold a charge has no value for its levels. A defect that is positive at mid-gap acts as a donor, and one that is negative as an acceptor, while a neutral one may still be a deep trap. There two charges are given where a level lies within 0.1 eV, and a neutral defect's spread carrier counts as given up. The screening length is 2π times the in-plane polarisability. One-electron levels are Kohn–Sham eigenvalues above that method's valence band, aligned by the far atoms with no charge correction. They're among the ten bands on either side of the last filled one, less those that spread over the cell. Without spin or spin–orbit coupling each holds two electrons. HSE06's solid reservoirs have r²SCAN+rVV10's cells, which are scaled to its own minimum unless they hold layers, chains or molecules. In a limit that is rich in one of the host's elements, the monolayer sets the other's, and no further compound is considered. A method in which the monolayer is unstable against its elements has no such limits. Heights count from the bent sheet, and nearest atoms are in Å from the defect's middle, with z along the normal. Moments are Hirshfeld's. A small v is a vacancy.", "notes": ["The functionals differ over magnetic metals, and HSE06 suits them least, so formation energies from metallic Ni are less sure, though the levels don't rest on that. In HSE06, r²SCAN+rVV10 and rev-vdW-DF2 that metal has 0.9, 0.7 and 0.6 μB, and a cohesion of 3.4, 4.8 and 4.9 eV an atom.", "Ni_W–H_ad(+1) has another spin within 0.05 eV in HSE06, so its spin is undecided.", "Ni_W–H_ad(+1) has opposed moments in HSE06, which favours them, so it may be a broken-symmetry stand-in for the true spin state. Its largest moment is 0.3 μB there, and 0.3 in r²SCAN+rVV10.", "Ni_W–H_ad(0) is counted, in r²SCAN+rVV10 and the runs that start from it, with a net spin of 1 μB.", "Ni_W–H_ad(0) has another spin within 0.05 eV in HSE06, so its spin is undecided.", "Ni_W–H_ad(-1) has another spin within 0.05 eV in HSE06, so its spin is undecided.", "In HSE06 the level to the charge +2 lies well inside the valence band, and isn't listed."], "host_values": {"lattice_constants_Å": {"HSE06": [3.159], "r²SCAN+rVV10": [3.17], "rev-vdW-DF2": [3.173]}, "bonds_in_HSE06_Å": {"W–S": [2.4]}, "band_gap_eV": {"HSE06": 2.36, "screened hybrid": 2.93, "r²SCAN+rVV10": 1.97, "rev-vdW-DF2": 1.86, "r²SCAN+rVV10 with spin–orbit coupling": 1.71, "G₀W₀ from r²SCAN, on HSE06's structure": 2.7}, "valence_band_from_the_vacuum_eV": {"HSE06": -6.11, "screened hybrid": -6.43, "r²SCAN+rVV10": -5.95, "rev-vdW-DF2": -5.93, "r²SCAN+rVV10 with spin–orbit coupling": -5.72}, "static_screening_length_in_r²SCAN+rVV10_Å": 37.7, "formation_energy_eV_per_formula_unit": {"HSE06": -2.74, "r²SCAN+rVV10": -2.55, "rev-vdW-DF2": -2.49}}, "formation_energy_when_neutral_eV": {"caution": "Some of these results are doubtful; see the notes after them.", "from fcc Ni, H₂ gas and bcc W": {"HSE06": 4.28, "r²SCAN+rVV10": 4.01, "rev-vdW-DF2": 4.01}, "on the two limits": "They are lower bounds, since a guest's own compounds with the host's elements may form first, which can raise them by several eV.", "W-rich, with Ni from fcc Ni and H from H₂ gas": {"HSE06": 4.28, "r²SCAN+rVV10": 4.01, "rev-vdW-DF2": 4.01}, "S-rich, with Ni from fcc Ni and H from H₂ gas": {"HSE06": 1.54, "r²SCAN+rVV10": 1.46, "rev-vdW-DF2": 1.52}, "notes_on_the_results": {"caution": ["At the charge 0, r²SCAN+rVV10 has another shape or spin than HSE06, and rev-vdW-DF2 starts from that."]}}, "energy_to_part_it_into_its_two_neutral_defects_eV": {"HSE06": 2.43, "r²SCAN+rVV10": 2.3, "rev-vdW-DF2": 2.22}, "charge_with_the_Fermi_level_at_mid_gap": {"HSE06": "0", "screened hybrid": "0", "r²SCAN+rVV10": "0", "rev-vdW-DF2": "0"}, "charges_stable_within_the_gap": {"HSE06": [1, 0, -1], "screened hybrid": [1, 0, -1]}, "charge_transition_levels": [{"transition": "(+1/0)", "caution": "Some of these results are doubtful; see the notes after them.", "from_the_vacuum_eV": {"HSE06": -5.61, "screened hybrid": -5.51, "r²SCAN+rVV10": -5.59, "rev-vdW-DF2": -5.7, "r²SCAN+rVV10 with spin–orbit coupling": -5.58}, "above_the_valence_band_eV": {"HSE06": 0.5, "screened hybrid": 0.92, "r²SCAN+rVV10": 0.36, "rev-vdW-DF2": 0.23, "r²SCAN+rVV10 with spin–orbit coupling": 0.14}, "below_the_conduction_band_eV": {"HSE06": 1.86, "screened hybrid": 2.01, "r²SCAN+rVV10": 1.61, "rev-vdW-DF2": 1.63, "r²SCAN+rVV10 with spin–orbit coupling": 1.57}, "notes_on_the_results": {"caution": ["At the charge 0, r²SCAN+rVV10 has another shape or spin than HSE06, and rev-vdW-DF2 starts from that."]}}, {"transition": "(0/-1)", "caution": "Some of these results are doubtful; see the notes after them.", "from_the_vacuum_eV": {"HSE06": -4.61, "screened hybrid": -4.73, "r²SCAN+rVV10": -4.65, "rev-vdW-DF2": -4.71, "r²SCAN+rVV10 with spin–orbit coupling": -4.64}, "above_the_valence_band_eV": {"HSE06": 1.51, "screened hybrid": 1.7, "r²SCAN+rVV10": 1.3, "rev-vdW-DF2": 1.22, "r²SCAN+rVV10 with spin–orbit coupling": 1.09}, "below_the_conduction_band_eV": {"HSE06": 0.86, "screened hybrid": 1.23, "r²SCAN+rVV10": 0.67, "rev-vdW-DF2": 0.64, "r²SCAN+rVV10 with spin–orbit coupling": 0.62}, "notes_on_the_results": {"caution": ["At the charge 0, r²SCAN+rVV10 has another shape or spin than HSE06, and rev-vdW-DF2 starts from that."]}}, {"transition": "(-1/-2)", "from_the_vacuum_eV": {"HSE06": -3.55, "screened hybrid": -3.42, "r²SCAN+rVV10": -3.44, "rev-vdW-DF2": -3.44, "r²SCAN+rVV10 with spin–orbit coupling": -3.44}, "above_the_valence_band_eV": {"HSE06": 2.56, "screened hybrid": 3.01, "r²SCAN+rVV10": 2.51, "rev-vdW-DF2": 2.49, "r²SCAN+rVV10 with spin–orbit coupling": 2.29}, "below_the_conduction_band_eV": {"HSE06": -0.2, "screened hybrid": -0.08, "r²SCAN+rVV10": -0.54, "rev-vdW-DF2": -0.62, "r²SCAN+rVV10 with spin–orbit coupling": -0.58}}], "agreement_of_the_methods": "HSE06, r²SCAN+rVV10 and rev-vdW-DF2 agree on the sign of the formation energy from the elements, and span 0.27 eV, or 6% of the largest. HSE06, screened hybrid, r²SCAN+rVV10 and rev-vdW-DF2 agree on its charge at mid-gap. From the vacuum, the 4 functionals' (+1/0) levels span 0.19 eV, or 8% of HSE06's gap. From the vacuum, the 4 functionals' (0/-1) levels span 0.12 eV, or 5% of HSE06's gap. From the vacuum, the 4 functionals' (-1/-2) levels span 0.13 eV, or 6% of HSE06's gap.", "states": [{"charge": 1, "method": "HSE06", "net_spin_μB": 0, "structure": "One Ni lies 0.18 Å along the normal and 0.55 Å sideways from a site of W, with 5 S at 2.20 (×2), 2.22 (×2) and 2.39 Å and 4 W at 2.77 (×2) and 3.28 (×2) Å. From it, that site's other neighbours are 1 S at 3.17 Å. One H lies 1.16 Å beyond the sheet's outer plane of atoms, leaning from its nearest atom, with 1 S at 1.35 Å. The Ni and the H are 4.50 Å apart.", "largest_moments_μB": ["W -0.35", "W 0.35", "W -0.30", "W 0.30"], "Bader_charges_e": ["Ni +0.51", "H +0.03"], "one_electron_levels_in_the_gap_eV": {"HSE06": ["0.21: up, filled, 61% on W, 36% on S", "1.21: up, empty, 60% on W, 36% on S", "1.36: up, empty, 46% on W, 37% on S, 17% on Ni", "1.90: up, empty, 56% on S, 37% on Ni, 7% on W", "0.21: down, filled, 61% on W, 36% on S", "1.21: down, empty, 60% on W, 36% on S", "1.36: down, empty, 46% on W, 37% on S, 17% on Ni", "1.90: down, empty, 56% on S, 37% on Ni, 7% on W"], "r²SCAN+rVV10 with spin–orbit coupling": ["0.07 (×2): filled", "0.59 (×2): empty", "0.78 (×2): empty", "0.96 (×2): empty"]}, "charge_correction_eV": 0.8, "nearest_atoms": ["Ni 1.46 0.85 -0.17", "H -1.46 -0.85 2.80", "S -0.69 -0.40 1.79", "S -0.43 -0.25 -1.15", "S 1.00 2.46 -1.59", "S 2.63 -0.37 -1.59", "S 1.00 2.34 1.41", "S 2.52 -0.30 1.41", "S -2.22 -3.14 1.65", "S -3.83 -0.35 1.65", "W 4.21 0.53 -0.06", "W 2.57 3.38 -0.06", "W -2.24 0.57 0.14", "W -0.63 -2.23 0.14", "W -0.63 3.36 -0.01", "W 2.59 -2.23 -0.01", "S 4.16 2.40 -1.61", "S 4.13 2.39 1.49", "S -2.18 2.45 1.61", "S 1.03 -3.11 1.61"], "next_states_found": [{"higher_by_eV": {"HSE06": 0.01}, "net_spin_μB": 2, "structure": "One Ni lies 0.19 Å along the normal and 0.54 Å sideways from a site of W, with 5 S at 2.20 (×2), 2.22 (×2) and 2.39 Å and 4 W at 2.77 (×2) and 3.27 (×2) Å. From it, that site's other neighbours are 1 S at 3.16 Å. One H lies 1.15 Å beyond the sheet's outer plane of atoms, leaning from its nearest atom, with 1 S at 1.35 Å. The Ni and the H are 4.49 Å apart."}, {"higher_by_eV": {"HSE06": 0.17}, "net_spin_μB": 2, "structure": "One Ni lies 0.25 Å along the normal and 0.38 Å sideways from a site of W, with 5 S at 2.29 (×2), 2.30, 2.34 and 2.46 Å and 4 W at 2.85, 2.94, 3.10 and 3.35 Å. From it, that site's other neighbours are 1 S at 3.09 Å. One H lies 1.14 Å beyond the sheet's outer plane of atoms, leaning from its nearest atom, with 1 S at 1.35 Å. The Ni and the H are 4.43 Å apart."}]}, {"charge": 0, "method": "HSE06", "net_spin_μB": 3, "structure": "One Ni lies 0.26 Å along the normal and 0.42 Å sideways from a site of W, with 5 S at 2.28 (×2), 2.31 and 2.38 (×2) Å and 4 W at 2.84 (×2) and 3.26 (×2) Å. From it, that site's other neighbours are 1 S at 3.09 Å. One H lies 1.11 Å beyond the sheet's outer plane of atoms, leaning from its nearest atom, with 1 S at 1.35 Å. The Ni and the H are 4.44 Å apart.", "largest_moments_μB": ["Ni 1.18", "W 0.36", "W 0.36", "W 0.26", "W 0.26", "S 0.14", "S 0.13"], "Bader_charges_e": ["Ni +0.62", "H +0.01"], "one_electron_levels_in_the_gap_eV": {"HSE06": ["0.20: up, filled, 69% on S, 16% on Ni, 15% on W", "0.37: up, filled, 51% on W, 44% on S, 5% on Ni", "0.47: up, filled, 53% on W, 40% on S, 6% on Ni", "1.44: up, empty, 53% on W, 38% on S, 9% on Ni", "1.42: down, empty, 57% on W, 36% on S, 6% on Ni", "1.59: down, empty, 59% on W, 35% on S, 6% on Ni", "2.32: down, empty, 36% on W, 34% on S, 30% on Ni"], "r²SCAN+rVV10 with spin–orbit coupling": ["0.21: filled", "0.43 (×2): filled", "0.73: empty", "0.96: empty", "1.02: empty", "1.17 (×2): empty"]}, "nearest_atoms": ["Ni 1.42 0.82 -0.26", "H -1.42 -0.82 2.74", "S -0.60 -0.35 1.77", "S -0.40 -0.23 -1.24", "S 1.03 2.58 -1.66", "S 2.75 -0.40 -1.65", "S 1.04 2.44 1.45", "S 2.63 -0.32 1.45", "S -3.75 -0.31 1.64", "S -2.14 -3.10 1.64", "W 4.24 0.56 -0.07", "W 2.60 3.40 -0.08", "W -2.17 0.62 0.12", "W -0.55 -2.19 0.12", "W -0.55 3.41 -0.02", "W 2.68 -2.18 -0.01", "S 4.20 2.42 -1.61", "S -2.10 2.48 1.60", "S 1.10 -3.06 1.60", "S 4.17 2.41 1.47"], "next_states_found": [{"higher_by_eV": {"HSE06": 0.03}, "net_spin_μB": 1, "structure": "One Ni lies 0.18 Å along the normal and 0.57 Å sideways from a site of W, with 5 S at 2.21 (×4) and 2.39 Å and 4 W at 2.74, 2.76, 3.25 and 3.34 Å. From it, that site's other neighbours are 1 S at 3.14 Å. One H lies 1.13 Å beyond the sheet's outer plane of atoms, leaning from its nearest atom, with 1 S at 1.35 Å. The Ni and the H are 4.48 Å apart."}, {"higher_by_eV": {"HSE06": 0.14}, "net_spin_μB": 3, "structure": "One Ni lies 0.27 Å along the normal and 0.44 Å sideways from a site of W, with 5 S at 2.27 (×2), 2.31 and 2.40 (×2) Å and 4 W at 2.83 (×2) and 3.27 (×2) Å. From it, that site's other neighbours are 1 S at 3.38 Å. One H lies 1.73 Å along the normal and 0.80 Å sideways from a site of W, with 1 S at 1.35 Å. The Ni and the H are 2.39 Å apart."}]}, {"charge": -1, "method": "HSE06", "net_spin_μB": 0, "structure": "One Ni lies 0.20 Å along the normal and 0.59 Å sideways from a site of W, with 5 S at 2.20 (×4) and 2.34 Å and 4 W at 2.74 (×2) and 3.31 (×2) Å. From it, that site's other neighbours are 1 S at 3.13 Å. One H lies 1.11 Å beyond the sheet's outer plane of atoms, leaning from its nearest atom, with 1 S at 1.35 Å. The Ni and the H are 4.47 Å apart.", "Bader_charges_e": ["Ni +0.53", "H -0.02"], "one_electron_levels_in_the_gap_eV": {"HSE06": ["0.64: filled, 62% on W, 35% on S", "0.88: filled, 58% on W, 37% on S, 5% on Ni", "1.83: empty, 41% on S, 40% on W, 18% on Ni", "2.32: empty, 54% on S, 35% on Ni, 10% on W"], "r²SCAN+rVV10 with spin–orbit coupling": ["0.48 (×2): filled", "0.69 (×2): filled", "1.20 (×2): empty", "1.39 (×2): empty"]}, "charge_correction_eV": 0.76, "nearest_atoms": ["Ni 1.46 0.84 -0.20", "H -1.46 -0.84 2.74", "S -0.66 -0.38 1.75", "S -0.39 -0.22 -1.16", "S 2.58 -0.41 -1.60", "S 0.93 2.45 -1.60", "S 0.94 2.29 1.38", "S 2.46 -0.33 1.38", "S -2.23 -3.14 1.64", "S -3.83 -0.36 1.64", "W 2.51 3.36 -0.07", "W 4.17 0.50 -0.08", "W -0.61 -2.25 0.13", "W -2.25 0.60 0.13", "W -0.72 3.33 -0.01", "W 2.52 -2.29 -0.01", "S 4.11 2.37 -1.61", "S 4.08 2.36 1.47", "S 0.99 -3.16 1.62", "S -2.24 2.44 1.62"], "next_states_found": [{"higher_by_eV": {"HSE06": 0.04}, "net_spin_μB": 2, "structure": "One Ni lies 0.24 Å along the normal and 0.48 Å sideways from a site of W, with 5 S at 2.26, 2.30, 2.32, 2.36 and 2.38 Å and 4 W at 2.78, 2.83, 3.20 and 3.37 Å. From it, that site's other neighbours are 1 S at 3.09 Å. One H lies 1.09 Å beyond the sheet's outer plane of atoms, leaning from its nearest atom, with 1 S at 1.35 Å. The Ni and the H are 4.43 Å apart."}, {"higher_by_eV": {"HSE06": 0.08}, "net_spin_μB": 4, "structure": "One Ni lies 0.26 Å along the normal and 0.40 Å sideways from a site of W, with 5 S at 2.28 (×2), 2.35 and 2.38 (×2) Å and 4 W at 2.87 (×2) and 3.24 (×2) Å. From it, that site's other neighbours are 1 S at 3.08 Å. One H lies 1.10 Å beyond the sheet's outer plane of atoms, leaning from its nearest atom, with 1 S at 1.35 Å. The Ni and the H are 4.43 Å apart."}]}, {"charge": -2, "method": "HSE06", "net_spin_μB": 1, "structure": "One Ni lies 0.26 Å along the normal and 0.52 Å sideways from a site of W, with 5 S at 2.26 (×2), 2.31 and 2.36 (×2) Å and 4 W at 2.78 (×2) and 3.31 (×2) Å. From it, that site's other neighbours are 1 S at 3.09 Å. One H lies 1.08 Å beyond the sheet's outer plane of atoms, leaning from its nearest atom, with 1 S at 1.35 Å. The Ni and the H are 4.43 Å apart.", "largest_moments_μB": ["Ni 1.09", "W -0.16", "W -0.16", "W 0.08", "W -0.08", "W 0.08", "W -0.08"], "Bader_charges_e": ["Ni +0.64", "H -0.03"], "one_electron_levels_in_the_gap_eV": {"HSE06": ["0.70: up, filled, 66% on S, 18% on W, 16% on Ni", "0.97: up, filled, 48% on W, 46% on S, 6% on Ni", "1.09: up, filled, 55% on W, 39% on S, 6% on Ni", "1.92: up, empty, 49% on W, 41% on S, 10% on Ni", "0.93: down, filled, 58% on W, 37% on S, 6% on Ni", "1.17: down, filled, 57% on W, 36% on S, 7% on Ni"], "r²SCAN+rVV10 with spin–orbit coupling": ["0.66: filled", "0.70: filled", "0.87: filled", "0.94: filled", "1.10: filled", "1.56: empty", "1.60: empty"]}, "charge_correction_eV": 3.14, "nearest_atoms": ["Ni 1.43 0.82 -0.26", "H -1.43 -0.82 2.70", "S -0.62 -0.36 1.73", "S -0.39 -0.23 -1.21", "S 2.67 -0.46 -1.65", "S 0.93 2.55 -1.65", "S 0.96 2.40 1.44", "S 2.55 -0.37 1.44", "S -2.19 -3.12 1.63", "S -3.80 -0.34 1.63", "W 4.18 0.49 -0.07", "W 2.51 3.37 -0.07", "W -2.23 0.61 0.11", "W -0.58 -2.24 0.11", "W -0.68 3.37 -0.02", "W 2.58 -2.27 -0.01", "S 4.11 2.37 -1.60", "S 4.08 2.36 1.46", "S -2.20 2.46 1.60", "S 1.03 -3.13 1.60"], "next_states_found": [{"higher_by_eV": {"HSE06": 0.05}, "net_spin_μB": 3, "structure": "One Ni lies 0.24 Å along the normal and 0.48 Å sideways from a site of W, with 5 S at 2.27, 2.30, 2.34 and 2.38 (×2) Å and 4 W at 2.79, 2.83, 3.18 and 3.35 Å. From it, that site's other neighbours are 1 S at 3.08 Å. One H lies 1.08 Å beyond the sheet's outer plane of atoms, leaning from its nearest atom, with 1 S at 1.35 Å. The Ni and the H are 4.43 Å apart."}, {"higher_by_eV": {"HSE06": 0.07}, "net_spin_μB": 1, "structure": "One Ni lies 0.18 Å along the normal and 0.60 Å sideways from a site of W, with 5 S at 2.20 (×4) and 2.47 Å and 4 W at 2.74 (×2) and 3.30 (×2) Å. From it, that site's other neighbours are 1 S at 3.12 Å. One H lies 1.09 Å beyond the sheet's outer plane of atoms, leaning from its nearest atom, with 1 S at 1.35 Å. The Ni and the H are 4.47 Å apart."}]}], "lowest_neutral_shapes_of_the_search": [{"method": "r²SCAN+rVV10, roughly, in the small cell", "above_the_lowest_eV": 0.0, "net_spin_μB": 1, "structure": "One Ni lies 0.21 Å along the normal and 0.57 Å sideways from a site of W, with 5 S at 2.21 (×4) and 2.35 Å and 4 W at 2.75 (×2), 3.30 and 3.32 Å. From it, that site's other neighbours are 1 S at 3.17 Å. One H lies 1.13 Å beyond the sheet's outer plane of atoms, leaning from its nearest atom, with 1 S at 1.35 Å. The Ni and the H are 4.52 Å apart."}, {"method": "r²SCAN+rVV10, roughly, in the small cell", "above_the_lowest_eV": 0.16, "net_spin_μB": 1, "structure": "One Ni lies 0.22 Å along the normal and 0.57 Å sideways from a site of W, with 5 S at 2.21 (×2), 2.22, 2.24 and 2.34 Å and 4 W at 2.74, 2.77, 3.25 and 3.35 Å. From it, that site's other neighbours are 1 S at 3.47 Å. One H lies 1.76 Å along the normal and 0.82 Å sideways from a site of W, with 1 S at 1.35 Å. The Ni and the H are 2.44 Å apart."}, {"method": "r²SCAN+rVV10, roughly, in the small cell", "above_the_lowest_eV": 1.11, "net_spin_μB": 5, "structure": "One Ni lies 0.14 Å sideways from a site of W, with 6 S at 2.37 (×4) and 2.42 (×2) Å and 6 W at 3.09 (×2), 3.22 (×2) and 3.38 (×2) Å. One H lies 1.18 Å beyond the sheet's outer plane of atoms, leaning from its nearest atom, with 1 S at 1.36 Å. The Ni and the H are 3.59 Å apart."}, {"method": "r²SCAN+rVV10, roughly, in the small cell", "above_the_lowest_eV": 2.07, "net_spin_μB": 1, "structure": "One Ni lies 0.24 Å along the normal and 0.58 Å sideways from a site of W, with 5 S at 2.18, 2.22 (×3) and 2.42 Å and 4 W at 2.72, 2.74, 3.27 and 3.35 Å. From it, that site's other neighbours are 1 S at 3.26 Å. One H lies 0.23 Å beyond the sheet's outer plane of atoms, with 1 S at 1.46 Å and 1 W at 1.94 Å. The Ni and the H are 3.20 Å apart."}], "run_times": ["r²SCAN+rVV10 single point in our DFT code (48 atoms): 13 s on 4 vCPUs (AMD EPYC).", "r²SCAN+rVV10 rough relaxations of the search, up to eight in turn, in our DFT code, 19 runs (49 atoms): 48 to 1,333 s each on 4 vCPUs (AMD EPYC 9755).", "relaxations with a learned potential, and not DFT (49 atoms): 4 s on one shared H100.", "relaxations with the learned potential PET-MAD, and not DFT (49 atoms): 175 s on 16 vCPUs (AMD EPYC).", "r²SCAN+rVV10 single point in our DFT code, 7 runs (108 to 109 atoms): 25 to 150 s each on 16 vCPUs (AMD EPYC, AMD EPYC 9755, Intel Xeon 6975P-C).", "r²SCAN+rVV10 relaxation in our DFT code, 21 runs (109 atoms): 109 to 534 s each on 16 vCPUs (AMD EPYC 9755, Intel Xeon 6975P-C, Intel Xeon Platinum 8259CL).", "HSE06 single point in our DFT code (108 atoms): 15 s on one H200.", "HSE06 relaxation in our DFT code, 23 runs (109 atoms): 15 to 52 s each on one H100.", "HSE06 search for a lower electronic state in our DFT code, 6 runs (109 atoms): 53 to 81 s each on one H100.", "r²SCAN+rVV10 search for a lower electronic state in our DFT code, 5 runs (109 atoms): 431 to 847 s each on 16 vCPUs (AMD EPYC 9755, Intel Xeon 6975P-C).", "screened hybrid single point in our DFT code (108 atoms): 26 s on one H100.", "screened hybrid single point with a search for a lower electronic state in our DFT code, 5 runs (109 atoms): 51 to 123 s each on one H100.", "rev-vdW-DF2 single point in our DFT code (108 atoms): 22 s on 16 vCPUs (AMD EPYC).", "rev-vdW-DF2 relaxation with a search for a lower electronic state in our DFT code, 5 runs (109 atoms): 110 to 550 s each on 16 vCPUs (AMD EPYC 9755, Intel Xeon 6975P-C, Intel Xeon Platinum 8488C).", "r²SCAN+rVV10 spin–orbit single point in our DFT code (108 atoms): 12 s on one H200.", "r²SCAN+rVV10 spin–orbit single point with a search for a lower electronic state in our DFT code, 5 runs (109 atoms): 34 to 44 s each on one H100."]}